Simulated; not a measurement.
{"formula": "La2NiZnC", "space_group": "P4/mmm", "property": "relaxed structure and formation energy", "method": {"name": "r²SCAN", "program": "dft", "known_error": "On alloys and other crystals with few anions or none in our tests, it missed measured formation enthalpies by 0.05 eV per atom and volumes by 1.5% on average. Its competing phases and elements may have used any of our builds. Put on one zero, their energies agreed within 0.13 meV per atom in nine of ten, but about one magnetic run in fifty ended in another state."}, "notes": ["A learned potential took the relaxation's first steps, and DFT finished it. No distortion of lower symmetry was looked for, except any that an order of spins or orbitals brings, so the crystal may be unstable against one.", "The hull is built from a list of measured and predicted phases of these elements, in the same method. Most of those were relaxed by a learned potential and then loosely by DFT, which in a few left the potential's cell as it was.", "In our tests the cohesive energies of 22 transition metals missed by 0.4 eV per atom on average, and a compound carries its elements' errors in proportion.", "The states at the Fermi level are averaged over about 0.1 eV.", "Our list of phases has no other structure of this formula, so none was compared."], "values": {"formation_energy_eV_per_atom": -0.276, "energy_above_hull_meV_per_atom": 54, "cohesive_energy_eV_per_atom": 4.6, "band_gap_eV": 0.0, "states_at_fermi_level_per_eV_per_atom": 0.75, "unenhanced_sommerfeld_coefficient_mJ_per_K2_per_mol_of_atoms": 1.78, "density_g_per_cm3": 6.5, "volume_Å3_per_atom": 21.14, "magnetic_order": "none", "dimensions_of_bonding": 3, "is_polar": false, "nearest_neighbours_Å": {"Ni–C": 1.82, "La–C": 2.7, "La–Zn": 3.25}, "neighbours": {"La": "2 C at 2.70 Å (180° apart), 4 Ni at 3.25 Å, 4 Zn at 3.25 Å and 6 La (2 at 3.63 and 4 at 3.82 Å)", "Ni": "2 C at 1.82 Å (180° apart) and 8 La at 3.25 Å", "Zn": "8 La at 3.25 Å", "C": "2 Ni at 1.82 Å (180° apart) and 4 La at 2.70 Å [CNi₂La₄ octahedron]"}, "shortest_distances_of_other_pairs_Å": {"Ni–Ni": 3.63, "Zn–Zn": 3.63, "Ni–Zn": 3.82}, "lowest_mixture_of_other_formulas": [{"formula": "LaC", "space_group": "P-1", "share_of_atoms": 0.4, "formation_energy_eV_per_atom": -0.287, "structure_is_from": "Alexandria"}, {"formula": "La3Ni4Zn2", "space_group": "C2/m", "share_of_atoms": 0.307, "formation_energy_eV_per_atom": -0.342, "structure_is_from": "OQMD"}, {"formula": "LaNiZn2", "space_group": "Cmcm", "share_of_atoms": 0.176, "formation_energy_eV_per_atom": -0.406, "structure_is_by_analogy": true}, {"formula": "La11Ni4Zn9", "space_group": "Cmmm", "share_of_atoms": 0.117, "formation_energy_eV_per_atom": -0.332, "structure_is_from": "Alexandria"}], "energy_above_that_mixture_meV_per_atom": 54}, "structure": {"cell": {"a": 5.396, "c": 3.631}, "sites": [["La", "2e", 0, 0.5, 0.5], ["Ni", "1a", 0, 0, 0], ["Zn", "1c", 0.5, 0.5, 0], ["C", "1b", 0, 0, 0.5]], "relaxed_in": "r²SCAN", "before_relaxation": {"source": "a calculated one from the Alexandria database", "space_group": "P4/mmm", "cell": {"a": 5.375, "c": 3.677}, "sites": [["La", "2e", 0, 0.5, 0.5], ["Ni", "1a", 0, 0, 0], ["Zn", "1c", 0.5, 0.5, 0], ["C", "1b", 0, 0, 0.5]]}}, "notes_on_the_results": {"notes": ["The formation energy is relative to double hcp La, ferromagnetic fcc Ni, hcp Zn and graphite.", "Weak moments appear on a coarse mesh of k-points, but not on the finest."]}, "run_times": {"relaxation_and_ground_state": ["The learned potential PET-OMat, first guess at the structure, which DFT may not use (5 atoms): 8 s on 4 vCPUs (Intel Xeon).", "r²SCAN single point, 16 runs: from 8 s (5 atoms, 300 k-points, light settings) to 32 s (5 atoms, 882 k-points, spin-polarised) on 4 vCPUs (AMD EPYC), summing to 4.2 min.", "r²SCAN relaxation (5 atoms, 350 k-points, spin-polarised, 4 steps): 22 s on 4 vCPUs (AMD EPYC).", "r²SCAN single point with band energies (5 atoms, 400 k-points, bands at 213 k-points): 14 s on 4 vCPUs (AMD EPYC).", "Together these used 20 vCPU-minutes."]}}